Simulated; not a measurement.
{"series": "Guests making the same hops into vacancies of amorphous Ta₃₉Al₁₄N₄₇, in which only the guest changes", "guest": "V", "host": "amorphous Ta₃₉Al₁₄N₄₇", "what": "One V atom on a site of Ta, hopping into a vacancy of that site's element beside it. A real glass needn't diffuse by vacancies, which can close up, above all when it's warm.", "method": "Plane-wave PAW DFT in our DFT code, in neutral cells at the host's own lattice, with a Gaussian smearing of 0.1 eV and no vibrational terms. r²SCAN relaxed the atoms to about 0.025 eV/Å, and ran climbing-image elastic bands to 0.06, at the one k-point (¼, ¼, ¼) and without the program's default test that a top has only one unstable direction. Its energies are single points with a search for lower electronic states, on a shifted 2×2×2 mesh, with a smooth cutoff centred on 510 eV, and are extrapolated to no smearing. PBEsol and RPBE have the same structures, scaled to the host's volume in that functional, with no relaxation or search of their own, so a very low barrier can come out negative. They start from r²SCAN's state, or for a foreign guest from V to Ni afresh, with a moment on it.", "search": "The learned potential PET-MAD-S 1.6 tried 24 random vacancies, each with up to three of its nearest like atoms. 22 stayed open at both ends of a hop with a barrier, and each took its easiest such hop. r²SCAN ran 12 of them for the host's own atom, and these are among those that it confirmed. So they aren't a fair sample of all its sites, and probably favour that atom over a guest. A guest starts from that atom's band. The potential also relaxed three bowed paths for it, and r²SCAN ran the lowest that went another way, if that was about as low. Other neighbours' hops, and the vacancy's way back round the guest, weren't tried.", "definitions": "The substitution energy is that of exchanging a host atom for the guest, with both elements as reservoirs. It and the binding count from any lower state to which the host relaxed once its atom was put back (host_settled_by_eV). A vacancy's formation energy is against its own element too. The binding is positive where the guest makes the vacancy cheaper to form. The barrier is the path's top over its start. The activation over the host's own atom is the guest's barrier, less that atom's on the same hop and less the binding. An element's reference is its crystal, relaxed in each functional: body-centred cubic V; body-centred cubic Ta. A rate is (kT/h) exp(−barrier/kT), with that prefactor assumed, for a guest that is already at the start. It ignores the hop back, and so is no rate of diffusion. Neighbours lie within 0.45 Å of the sum of the two covalent radii. Charges and volumes are Bader's, and are null where the program warned of unstable basins at or beside the guest, and for Be, whose charges proved erratic. Moments are Hirshfeld's, and in a host that is otherwise no magnet a small one on the cell alone may be an artefact. atoms_near lists those within 3.6 Å of the guest, by their x, y and z from it in Å. band is at the one k-point, and gives each image's distance of the guest from its start in Å, and its energy in eV. Of the other bands, an unfinished one was usually stopped as too high, so its top is no saddle, and one to no well ends under 0.05 eV below its top. band's_warnings are the program's own codes. estimated_change_at_a_relaxed_volume_eV comes from the pressures and the bulk modulus, and isn't included in any value.", "lab_check": "This sort of host hasn't been checked. In metallic glasses, changes between guests in the main method's mean activation over the host's own atom missed those in measured activation energies of diffusion by 105% of their size.", "known_errors": "Sites differ, and one guest's barriers in one host scatter by a median 60% of their mean. A missed path leaves a barrier too high. Twice as many bowed paths from another seed moved 48 barriers by a mean of 0.000 eV (0.0% of their mean size). Going from the one k-point to the mesh moved 1309 barriers of voids and vacancies by a mean of 0.05 eV (5% of their mean size), and a 3×3×3 mesh then moved 16 voids' barriers by a mean of 0.02 eV (1% of their mean size). VASP's r²SCAN, on the same structures, differed from 23 barriers by a mean of 0.005 eV (0.5% of their mean size). The test of a top's order left 13 voids' barriers unchanged, 12 of them in metallic glasses. Three more, in trial cells of nitrides, gave no comparison, as the repeat found a lower start. No larger cell was tried.", "the_host": {"cells": "3 periodic cells with no surface, chosen from four or five for a low energy and no strong Bragg peak, though so small a cell can be partly ordered or demixed. Learned potentials quenched them from the melt (NEP89, under 1 GPa, at about 500 and 600 K/ps; PET-MAD-S 1.6 at about 200 K/ps), with springs to keep hot anions from pairing. The learned PET-MAD-S 1.6 annealed each briefly and kept whichever of 430 or more local disturbances, swaps of unlike atoms among them, lowered it, and r²SCAN relaxed it to about zero stress. Such a glass can still settle further, and a deposited film can be more porous, less pure or crystalline.", "atoms_in_a_cell": {"Al": 16, "N": 52, "Ta": 44}, "in_r²SCAN_without_spin": {"density_g_cm3": 11.05, "one_cell's_rough_bulk_modulus_GPa": 220, "states_at_the_Fermi_level_per_eV_and_atom": 0.23}}, "over_the_hops": {"on_Ta_sites": {"substitution_energy_eV": {"count": 4, "mean": {"r²SCAN": 0.15, "PBEsol": 0.35, "RPBE": 0.23}, "r²SCAN's_range": [0.01, 0.21], "r²SCAN's_standard_error": 0.05, "methods'_agreement_beyond_0.05_eV": {"on_each_member's_sign": {"agree": 3, "disagree": 0, "too_close_to_tell": 1}, "on_each_pair's_order": {"agree": 2, "disagree": 0, "too_close_to_tell": 4}}}, "binding_to_the_vacancy_eV": {"count": 4, "mean": {"r²SCAN": -0.34, "PBEsol": -0.33, "RPBE": -0.31}, "r²SCAN's_range": [-0.53, -0.19], "r²SCAN's_standard_error": 0.07, "methods'_agreement_beyond_0.05_eV": {"on_each_member's_sign": {"agree": 4, "disagree": 0}, "on_each_pair's_order": {"agree": 3, "disagree": 1, "too_close_to_tell": 2}}}, "barrier_eV": {"count": 4, "mean": {"r²SCAN": 0.76, "PBEsol": 0.98, "RPBE": 0.82}, "r²SCAN's_range": [0.41, 1.17], "r²SCAN's_standard_error": 0.18, "methods'_agreement_beyond_0.05_eV": {"on_each_member's_sign": {"agree": 4, "disagree": 0}, "on_each_pair's_order": {"agree": 5, "disagree": 0, "too_close_to_tell": 1}}}, "activation_over_the_host's_own_atom_eV": {"count": 4, "mean": {"r²SCAN": -0.37, "PBEsol": -0.2, "RPBE": -0.3}, "r²SCAN's_range": [-0.8, 0.03], "r²SCAN's_standard_error": 0.2, "methods'_agreement_beyond_0.05_eV": {"on_each_member's_sign": {"agree": 3, "disagree": 0, "too_close_to_tell": 1}, "on_each_pair's_order": {"agree": 5, "disagree": 1}}}}}, "hops": [{"hop": 1, "cell": 1, "between_sites_of": "Ta", "barrier_eV": {"r²SCAN": 1.17, "PBEsol": 1.6, "RPBE": 1.45}, "end_over_start_eV": {"r²SCAN": -0.49, "PBEsol": -0.22, "RPBE": -0.21}, "substitution_energy_eV": {"r²SCAN": 0.2, "PBEsol": 0.27, "RPBE": 0.16}, "binding_to_the_vacancy_eV": {"r²SCAN": -0.19, "PBEsol": -0.17, "RPBE": -0.15}, "activation_over_the_host's_own_atom_eV": {"r²SCAN": -0.59, "PBEsol": -0.19, "RPBE": -0.34}, "barrier_of_the_host's_own_atom_eV": {"r²SCAN": 1.95, "PBEsol": 1.96, "RPBE": 1.94}, "vacancy's_formation_energy_with_no_guest_eV": {"r²SCAN": 3.14, "PBEsol": 3.39, "RPBE": 2.72}, "log10_of_the_hop's_rate_per_s": {"100 °C": {"r²SCAN": -2.9, "PBEsol": -8.8, "RPBE": -6.7, "spread": 5.9}, "400 °C": {"r²SCAN": 4.4, "PBEsol": 1.1, "RPBE": 2.3, "spread": 3.3}}, "in_r²SCAN": {"with_no_vacancy": {"distance_from_the_site_Å": 0.2, "neighbours": {"Al": {"count": 1, "shortest_Å": 3.16, "mean_Å": 3.16}, "N": {"count": 3, "shortest_Å": 1.93, "mean_Å": 2.0}, "Ta": {"count": 11, "shortest_Å": 2.95, "mean_Å": 3.09}}, "charge_e": 1.14, "volume_Å³": 11.0, "moment_μB": 0.7, "cell's_moment_μB": 0.5, "moment's_size_in_each_method_μB": {"r²SCAN": 0.7, "PBEsol": 0.0, "RPBE": 0.0}}, "at_the_start": {"neighbours": {"N": {"count": 3, "shortest_Å": 1.95, "mean_Å": 2.0}, "Ta": {"count": 10, "shortest_Å": 2.95, "mean_Å": 3.08}}, "charge_e": 1.19, "volume_Å³": 11.4, "moment_μB": 0.0, "atoms_near": "N 1.40 -1.22 0.59; N 0.62 -0.28 -1.87; N -1.94 0.30 0.62; Ta -1.68 2.22 0.97; Ta 2.84 0.42 0.76; Ta -0.42 -2.58 1.44; Ta -1.39 -0.13 2.64; Ta -2.62 -1.42 -0.16; Ta 2.39 -1.37 -1.35; N -2.11 -1.12 -2.03; Ta 0.81 2.03 2.28; Ta 0.66 3.08 -0.32; Al 0.68 1.26 -2.88; Ta -0.43 -1.85 -2.68; Ta 1.53 -0.92 2.78; N 2.45 2.50 0.73"}, "at_the_top": {"neighbours": {"Al": {"count": 1, "shortest_Å": 2.78, "mean_Å": 2.78}, "N": {"count": 3, "shortest_Å": 2.03, "mean_Å": 2.09}, "Ta": {"count": 6, "shortest_Å": 2.81, "mean_Å": 3.1}}, "charge_e": 1.22, "volume_Å³": 12.7, "moment_μB": 1.9, "cell's_moment_μB": 1.6, "moment's_size_in_each_method_μB": {"r²SCAN": 1.9, "PBEsol": 1.4, "RPBE": 1.7}, "atoms_near": "N -1.41 -0.05 1.46; N 1.45 -0.71 -1.34; N -1.26 -1.34 -1.08; Al 1.47 0.91 -2.18; Ta -1.97 -1.86 0.75; Ta -1.05 1.87 1.85; N -0.25 1.48 -2.42; Ta 1.26 2.64 0.42; Ta 0.31 -2.26 -1.93; N 2.48 -1.88 1.45; Ta -0.68 -0.56 3.35; Ta 3.06 -1.76 -0.55; Al -2.51 -0.90 -2.41"}, "moving_most_across_the_top": "the guest", "at_the_end": {"neighbours": {"Al": {"count": 2, "shortest_Å": 2.83, "mean_Å": 2.86}, "N": {"count": 4, "shortest_Å": 1.98, "mean_Å": 2.11}, "Ta": {"count": 7, "shortest_Å": 2.82, "mean_Å": 3.21}}, "charge_e": null, "moment_μB": 1.3, "cell's_moment_μB": 1.1, "moment's_size_in_each_method_μB": {"r²SCAN": 1.3, "PBEsol": 0.5, "RPBE": 0.9}}, "jump_Å": 3.03, "neighbours_left_behind": 9, "other_atoms_that_moved_over_1_Å": [], "band": [[0.0, 0.0], [0.2, 0.11], [0.6, 0.7], [1.1, 1.08], [1.8, 0.74], [2.2, 0.43], [2.8, -0.35], [3.0, -0.61]], "band's_warnings": ["neb_electronic_states"], "moved_with_spin": true, "rise_in_the_cell's_pressure_from_start_to_top_GPa": 0.14, "estimated_change_at_a_relaxed_volume_eV": {"barrier": 0.0}}}, {"hop": 2, "cell": 1, "between_sites_of": "Ta", "barrier_eV": {"r²SCAN": 0.48, "PBEsol": 0.63, "RPBE": 0.52}, "end_over_start_eV": {"r²SCAN": -1.67, "PBEsol": -1.79, "RPBE": -1.48}, "substitution_energy_eV": {"r²SCAN": 0.01, "PBEsol": 0.2, "RPBE": 0.1}, "binding_to_the_vacancy_eV": {"r²SCAN": -0.32, "PBEsol": -0.47, "RPBE": -0.39}, "activation_over_the_host's_own_atom_eV": {"r²SCAN": 0.03, "PBEsol": 0.43, "RPBE": 0.18}, "barrier_of_the_host's_own_atom_eV": {"r²SCAN": 0.77, "PBEsol": 0.67, "RPBE": 0.74}, "vacancy's_formation_energy_with_no_guest_eV": {"r²SCAN": 3.38, "PBEsol": 4.07, "RPBE": 2.87}, "log10_of_the_hop's_rate_per_s": {"100 °C": {"r²SCAN": 6.4, "PBEsol": 4.4, "RPBE": 5.8, "spread": 2.0}, "400 °C": {"r²SCAN": 9.5, "PBEsol": 8.5, "RPBE": 9.2, "spread": 1.0}}, "in_r²SCAN": {"with_no_vacancy": {"distance_from_the_site_Å": 0.0, "neighbours": {"Al": {"count": 2, "shortest_Å": 2.89, "mean_Å": 2.91}, "N": {"count": 5, "shortest_Å": 1.98, "mean_Å": 2.17}, "Ta": {"count": 7, "shortest_Å": 2.82, "mean_Å": 3.03}}, "charge_e": 1.26, "volume_Å³": 10.1, "moment_μB": 0.9, "cell's_moment_μB": 1.1, "moment's_size_in_each_method_μB": {"r²SCAN": 1.0, "PBEsol": 0.0, "RPBE": 0.6}}, "at_the_start": {"neighbours": {"Al": {"count": 2, "shortest_Å": 2.78, "mean_Å": 2.86}, "N": {"count": 5, "shortest_Å": 2.06, "mean_Å": 2.14}, "Ta": {"count": 5, "shortest_Å": 2.85, "mean_Å": 3.0}}, "charge_e": 1.47, "volume_Å³": 10.1, "moment_μB": 1.6, "cell's_moment_μB": 1.6, "moment's_size_in_each_method_μB": {"r²SCAN": 1.6, "PBEsol": 1.1, "RPBE": 1.4}, "atoms_near": "N 1.02 -0.46 1.73; N 0.54 -0.82 -1.84; N -1.50 0.84 -1.26; N -1.75 -0.16 1.29; N 1.75 1.37 -0.07; Al -0.28 0.63 -2.69; Ta -2.76 -0.57 -0.41; Al 2.89 0.05 -0.58; Ta 0.54 -2.52 1.44; Ta -0.63 -2.47 -1.60; Ta 1.79 1.52 1.99; Ta -0.67 -0.27 3.00; N -1.10 2.80 1.54"}, "at_the_top": {"neighbours": {"Al": {"count": 1, "shortest_Å": 3.0, "mean_Å": 3.0}, "N": {"count": 5, "shortest_Å": 2.02, "mean_Å": 2.15}, "Ta": {"count": 7, "shortest_Å": 2.88, "mean_Å": 3.31}}, "charge_e": 1.67, "volume_Å³": 9.8, "moment_μB": 1.8, "cell's_moment_μB": 1.8, "moment's_size_in_each_method_μB": {"r²SCAN": 1.7, "PBEsol": 1.5, "RPBE": 1.7}, "atoms_near": "N -1.26 -0.11 -1.57; N -0.72 1.57 1.12; N 2.02 0.42 -0.30; N -1.48 -1.16 0.99; N 1.33 -1.54 1.43; Ta 2.21 0.40 1.79; Al -0.02 -0.43 -2.97; Ta -0.32 -1.31 2.69; Ta -2.54 -1.51 -0.72; N 0.77 -1.95 -2.25; Al 3.04 -0.98 -0.90; Ta -2.70 0.35 1.96; N 0.83 1.14 -3.13; N -1.72 2.69 -1.44"}, "moving_most_across_the_top": "the guest", "at_the_end": {"neighbours": {"Al": {"count": 1, "shortest_Å": 2.83, "mean_Å": 2.83}, "N": {"count": 6, "shortest_Å": 1.96, "mean_Å": 2.14}, "Ta": {"count": 5, "shortest_Å": 2.93, "mean_Å": 3.14}}, "charge_e": 1.74, "volume_Å³": 8.8, "moment_μB": 1.6, "cell's_moment_μB": 1.7, "moment's_size_in_each_method_μB": {"r²SCAN": 1.7, "PBEsol": 1.2, "RPBE": 1.5}}, "jump_Å": 2.58, "neighbours_left_behind": 8, "other_atoms_that_moved_over_1_Å": [], "band": [[0.0, 0.0], [0.0, 0.02], [0.7, 0.28], [1.1, 0.43], [1.4, 0.33], [1.5, 0.33], [1.6, 0.38], [2.0, -0.07], [2.5, -1.23], [2.6, -1.6], [2.6, -1.7]], "moved_with_spin": true, "rise_in_the_cell's_pressure_from_start_to_top_GPa": 0.22, "estimated_change_at_a_relaxed_volume_eV": {"barrier": 0.0}}}, {"hop": 3, "cell": 2, "between_sites_of": "Ta", "barrier_eV": {"r²SCAN": 0.41, "PBEsol": 0.59, "RPBE": 0.31}, "end_over_start_eV": {"r²SCAN": -1.45, "PBEsol": -1.36, "RPBE": -1.38}, "substitution_energy_eV": {"r²SCAN": 0.19, "PBEsol": 0.7, "RPBE": 0.41}, "binding_to_the_vacancy_eV": {"r²SCAN": -0.53, "PBEsol": -0.33, "RPBE": -0.43}, "activation_over_the_host's_own_atom_eV": {"r²SCAN": -0.11, "PBEsol": -0.5, "RPBE": -0.4}, "barrier_of_the_host's_own_atom_eV": {"r²SCAN": 1.05, "PBEsol": 1.41, "RPBE": 1.13}, "vacancy's_formation_energy_with_no_guest_eV": {"r²SCAN": 2.57, "PBEsol": 2.83, "RPBE": 1.99}, "log10_of_the_hop's_rate_per_s": {"100 °C": {"r²SCAN": 7.4, "PBEsol": 4.9, "RPBE": 8.8, "spread": 3.9}, "400 °C": {"r²SCAN": 10.1, "PBEsol": 8.7, "RPBE": 10.9, "spread": 2.2}}, "in_r²SCAN": {"with_no_vacancy": {"distance_from_the_site_Å": 0.1, "neighbours": {"N": {"count": 6, "shortest_Å": 2.15, "mean_Å": 2.22}, "Ta": {"count": 7, "shortest_Å": 2.84, "mean_Å": 3.07}}, "charge_e": 1.48, "volume_Å³": 10.3, "moment_μB": 1.8, "cell's_moment_μB": 1.7, "moment's_size_in_each_method_μB": {"r²SCAN": 1.8, "PBEsol": 0.9, "RPBE": 1.4}}, "at_the_start": {"neighbours": {"N": {"count": 6, "shortest_Å": 1.94, "mean_Å": 2.17}, "Ta": {"count": 7, "shortest_Å": 2.91, "mean_Å": 3.2}}, "charge_e": 1.72, "volume_Å³": 9.2, "moment_μB": 1.3, "cell's_moment_μB": 1.5, "moment's_size_in_each_method_μB": {"r²SCAN": 1.3, "PBEsol": 0.4, "RPBE": 1.0}, "atoms_near": "N 0.74 -1.54 0.91; N -0.72 0.61 1.74; N 1.89 0.47 -0.81; N -2.09 0.28 -0.50; N 0.02 2.22 -0.66; N 0.07 -0.83 -2.34; Ta 0.80 1.38 -2.44; Ta -0.01 2.51 1.51; Ta -1.96 -0.67 -2.20; Ta 2.06 -1.27 -2.04; Ta -2.08 2.36 -0.90; Ta 2.60 -2.10 0.66; Al 0.08 -3.21 1.51; N 1.69 2.05 2.39"}, "at_the_top": {"neighbours": {"N": {"count": 3, "shortest_Å": 1.77, "mean_Å": 1.92}, "Ta": {"count": 6, "shortest_Å": 2.89, "mean_Å": 3.19}}, "charge_e": 1.61, "volume_Å³": 11.0, "moment_μB": 1.5, "cell's_moment_μB": 1.5, "moment's_size_in_each_method_μB": {"r²SCAN": 1.5, "PBEsol": 1.1, "RPBE": 1.4}, "atoms_near": "N 0.27 -1.55 0.81; N -1.44 0.75 1.11; N 1.22 0.72 -1.43; N 0.99 2.07 1.65; Ta -0.71 2.68 0.82; N -0.70 2.51 -1.37; Ta 2.09 -2.09 0.05; Ta 1.31 -1.16 -2.55; N 2.95 -0.30 1.08; N -0.62 -0.73 -3.05; Ta 3.07 0.78 -0.58; N -3.01 0.54 -1.25; Ta 0.08 1.53 -3.02; Al -0.52 -3.22 1.00; Ta -2.45 0.22 2.60"}, "moving_most_across_the_top": "the guest", "at_the_end": {"neighbours": {"N": {"count": 5, "shortest_Å": 1.76, "mean_Å": 2.03}, "Ta": {"count": 6, "shortest_Å": 2.97, "mean_Å": 3.19}}, "charge_e": 1.84, "volume_Å³": 8.4, "moment_μB": 0.8, "cell's_moment_μB": 0.8, "moment's_size_in_each_method_μB": {"r²SCAN": 0.8, "PBEsol": 0.0, "RPBE": 0.5}}, "jump_Å": 2.84, "neighbours_left_behind": 8, "other_atoms_that_moved_over_1_Å": [], "band": [[0.0, 0.0], [0.2, 0.15], [0.4, 0.16], [0.3, 0.17], [0.5, 0.23], [0.9, 0.47], [1.7, -0.19], [1.9, -0.12], [2.3, -0.17], [2.8, -1.23], [2.8, -1.4]], "band's_warnings": ["neb_electronic_states"], "moved_with_spin": true, "rise_in_the_cell's_pressure_from_start_to_top_GPa": 0.53, "estimated_change_at_a_relaxed_volume_eV": {"barrier": 0.01}}}, {"hop": 4, "cell": 3, "between_sites_of": "Ta", "barrier_eV": {"r²SCAN": 0.96, "PBEsol": 1.12, "RPBE": 1.01}, "end_over_start_eV": {"r²SCAN": 0.17, "PBEsol": 0.75, "RPBE": 0.2}, "substitution_energy_eV": {"r²SCAN": 0.21, "PBEsol": 0.25, "RPBE": 0.23}, "binding_to_the_vacancy_eV": {"r²SCAN": -0.33, "PBEsol": -0.34, "RPBE": -0.29}, "activation_over_the_host's_own_atom_eV": {"r²SCAN": -0.8, "PBEsol": -0.55, "RPBE": -0.65}, "barrier_of_the_host's_own_atom_eV": {"r²SCAN": 2.09, "PBEsol": 2.01, "RPBE": 1.96}, "vacancy's_formation_energy_with_no_guest_eV": {"r²SCAN": 1.34, "PBEsol": 1.52, "RPBE": 1.1}, "log10_of_the_hop's_rate_per_s": {"100 °C": {"r²SCAN": -0.1, "PBEsol": -2.2, "RPBE": -0.8, "spread": 2.1}, "400 °C": {"r²SCAN": 5.9, "PBEsol": 4.8, "RPBE": 5.6, "spread": 1.1}}, "in_r²SCAN": {"with_no_vacancy": {"distance_from_the_site_Å": 0.1, "neighbours": {"N": {"count": 4, "shortest_Å": 2.04, "mean_Å": 2.08}, "Ta": {"count": 9, "shortest_Å": 2.74, "mean_Å": 3.02}}, "charge_e": null, "moment_μB": 0.5, "cell's_moment_μB": 0.2, "moment's_size_in_each_method_μB": {"r²SCAN": 0.5, "PBEsol": 0.0, "RPBE": 0.0}}, "at_the_start": {"neighbours": {"N": {"count": 4, "shortest_Å": 1.99, "mean_Å": 2.1}, "Ta": {"count": 8, "shortest_Å": 2.83, "mean_Å": 3.05}}, "charge_e": 1.21, "volume_Å³": 11.0, "moment_μB": 1.0, "cell's_moment_μB": 0.9, "moment's_size_in_each_method_μB": {"r²SCAN": 1.0, "PBEsol": 0.0, "RPBE": 0.0}, "atoms_near": "N -0.44 1.66 1.02; N 0.84 0.85 -1.72; N -1.64 -1.08 0.87; N 0.16 -1.69 -1.33; Ta -2.38 1.44 0.51; Ta 2.21 -1.87 -0.47; Ta 2.68 0.88 -0.88; Ta -0.75 -2.86 0.10; Ta 2.04 -0.62 2.07; Ta 1.27 1.77 2.09; Ta -0.16 -0.61 -3.01; Al -1.04 -1.73 2.69; N 3.49 -0.42 0.62"}, "at_the_top": {"neighbours": {"N": {"count": 2, "shortest_Å": 1.93, "mean_Å": 1.93}, "Ta": {"count": 8, "shortest_Å": 2.79, "mean_Å": 3.07}}, "charge_e": 1.05, "volume_Å³": 13.7, "moment_μB": 1.7, "cell's_moment_μB": 1.8, "moment's_size_in_each_method_μB": {"r²SCAN": 1.7, "PBEsol": 1.2, "RPBE": 1.5}, "atoms_near": "N 1.10 -0.69 -1.42; N -0.57 1.05 1.53; Ta -2.52 0.70 1.00; Ta 2.86 -0.05 -0.41; Ta 1.18 0.83 2.58; Ta -1.98 0.62 -2.18; Ta 1.68 -2.59 -0.48; N -0.28 -2.91 -1.11; Ta 1.14 0.83 -2.85; N -1.83 -2.23 1.36; Ta -0.29 -1.70 -2.69; N 2.65 1.62 1.04; Ta 1.91 -1.57 2.30"}, "moving_most_across_the_top": "the guest", "at_the_end": {"neighbours": {"Al": {"count": 2, "shortest_Å": 2.65, "mean_Å": 2.68}, "N": {"count": 2, "shortest_Å": 1.94, "mean_Å": 2.04}, "Ta": {"count": 8, "shortest_Å": 2.76, "mean_Å": 3.09}}, "charge_e": null, "moment_μB": 0.5, "cell's_moment_μB": 0.2, "moment's_size_in_each_method_μB": {"r²SCAN": 0.5, "PBEsol": 0.0, "RPBE": 0.0}}, "jump_Å": 2.3, "neighbours_left_behind": 5, "other_atoms_that_moved_over_1_Å": [], "band": [[0.0, 0.0], [0.2, 0.06], [0.2, 0.25], [1.1, 0.95], [2.0, 0.61], [2.1, 0.63], [2.1, 0.46], [2.1, 0.33], [2.3, 0.51], [2.3, 0.21], [2.3, 0.15]], "moved_with_spin": true, "rise_in_the_cell's_pressure_from_start_to_top_GPa": 0.39, "estimated_change_at_a_relaxed_volume_eV": {"barrier": 0.02}}}], "run_times": ["r²SCAN relaxations and elastic bands in our DFT code, for a hop into a vacancy, 4 runs (111 atoms): 35 to 70 s each on one H200.", "searches for lower electronic states, and single points in r²SCAN, PBEsol and RPBE, in our DFT code, 7 runs (111 to 112 atoms): 40 to 117 s each on one H200.", "a search for paths on the learned potential PET-MAD-S 1.6, 4 runs (111 atoms): 537 to 789 s each on 4 vCPUs (AMD EPYC).", "r²SCAN relaxations and elastic bands in our DFT code, for a hop into a vacancy, 4 runs (111 atoms): 91 to 203 s each on one H100.", "searches for lower electronic states, and single points in r²SCAN, PBEsol and RPBE, in our DFT code, 8 runs (111 to 112 atoms): 33 to 127 s each on one H100.", "r²SCAN relaxations in our DFT code, of a guest on the host's site, 4 runs (112 atoms): 459 to 974 s each on 8 vCPUs (AMD EPYC 9755).", "r²SCAN relaxation of an element's crystal in our DFT code, 2 runs (1 atoms): 10 to 11 s each on 8 vCPUs (AMD EPYC).", "PBEsol relaxation of an element's crystal in our DFT code, 2 runs (1 atoms): 8 s each on 8 vCPUs (AMD EPYC).", "RPBE relaxation of an element's crystal in our DFT code, 2 runs (1 atoms): 8 to 9 s each on 8 vCPUs (AMD EPYC)."]}